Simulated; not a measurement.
{"formula": "Li3Zn2SbO6", "space_group": "C2/m", "property": "electric field gradients and quadrupole couplings", "method": {"name": "r²SCAN", "program": "dft", "known_error": "In our tests on 74 crystals, 83 quadrupole couplings of various elements lay typically 10% from the measured ones, and within 25% four times in five, though small ones can be far off."}, "notes": ["The gradients are for atoms at rest. Vzz is the tensor's principal value of largest size. A coupling is the size of eQVzz/h, for the isotope's tabulated quadrupole moment Q (Stone, IAEA, INDC(NDS)-0833, 2021). A site's number counts its element's sites in the structure's order.", "Spin–orbit coupling is left out, which can move the gradients at and beside Sb. In our tests it moved some heavy elements' by next to nothing, and Bi's in Bi₂Se₃ by over half.", "The remaining notes are on the crystal's structure and ground state.", "The gap in r²SCAN is typically 20 to 30% too narrow, by our tests."], "caution": "Some of these results are doubtful; see the notes after them.", "values": {"sites": {"Li1": {"Vzz_1e21_V_per_m2": 0.121, "asymmetry": 0.35, "isotope": "7Li", "quadrupole_coupling_size_MHz": 0.117, "highest_NQR_line_MHz": 0.06}, "Li2": {"Vzz_1e21_V_per_m2": 0.063, "asymmetry": 0.89, "isotope": "7Li", "quadrupole_coupling_size_MHz": 0.061, "highest_NQR_line_MHz": 0.034}, "Zn": {"Vzz_1e21_V_per_m2": 1.77, "asymmetry": 0.42, "isotope": "67Zn", "quadrupole_coupling_size_MHz": 5.21, "highest_NQR_line_MHz": 1.51}, "Sb": {"Vzz_1e21_V_per_m2": -1.71, "asymmetry": 0.79, "Vzz_axis": "at 19° to its shortest bond (to O)", "isotope": "121Sb", "quadrupole_coupling_size_MHz": 22.5, "highest_NQR_line_MHz": 6.16}, "O1": {"Vzz_1e21_V_per_m2": 6.0, "asymmetry": 0.31, "isotope": "17O", "quadrupole_coupling_size_MHz": 3.71, "highest_NQR_line_MHz": 1.09}, "O2": {"Vzz_1e21_V_per_m2": 5.78, "asymmetry": 0.21, "isotope": "17O", "quadrupole_coupling_size_MHz": 3.58, "highest_NQR_line_MHz": 1.06}}}, "structure": {"cell": {"a": 5.246, "b": 9.035, "c": 5.181, "beta": 110.21}, "sites": [["Li", "2a", 0, 0, 0], ["Li", "4g", 0, 0.329, 0], ["Zn", "4h", 0, 0.1664, 0.5], ["Sb", "2d", 0, 0.5, 0.5], ["O", "4i", 0.263, 0, 0.7284], ["O", "8j", 0.235, 0.3425, 0.7356]], "relaxed_in": "r²SCAN", "starting_structure": "a calculated one from the Materials Project"}, "ground_state": {"method": "r²SCAN", "program": "dft", "energy_above_hull_meV_per_atom": 13, "magnetic_order": "none"}, "notes_on_the_results": {"notes": ["By Löwdin's projections, Sb's p orbital along the axis of Vzz holds 0.63 electrons, and the two across it 0.63 each on average. These counts move charge from anions to cations, so they compare only between sites with like neighbours, and to about 0.03 electron. In our tests an imbalance of under 0.2 electron followed the gradient poorly.", "Where the asymmetry is near 1, Vzz's sign and axis say little."]}, "run_times": {"this_property": ["r²SCAN single point with electric field gradients (12 atoms, 7×7×7 k-mesh): 13 s on 4 vCPUs (AMD EPYC).", "r²SCAN single point (12 atoms, 7×7×7 k-mesh): 19 s on 4 vCPUs (AMD EPYC).", "Together these used 2.1 vCPU-minutes."]}}